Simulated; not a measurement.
{"title": "Sn dissolved in ZrC", "series": ["Guests in ZrC, between the sites", "Guests in ZrC, on the C site", "Guests in ZrC, on the Zr site", "Sn in conducting carbides, between the sites", "Sn in conducting carbides, on a metal's site", "Sn in conducting carbides, on a non-metal's site"], "method": "Plane-wave PAW DFT in our DFT code, in a neutral periodic cell of the ideal crystal, of fixed size, at 0 K, with no zero-point energy or spin–orbit coupling. The learned potentials PET-MAD-S 1.6 and PET-OMat-S 1.0 proposed starting structures, and give none of the values. r²SCAN relaxed them with quicker settings: a 2×2×2 k-mesh, a smearing of 0.2 eV, coarser grids, larger cores for a host's late metals, and plane waves that fade out around 390 eV. r²SCAN's energies are single points at those structures, on a 5×5×5 mesh (interpolated from a coarser one) with that cutoff at 390 eV and a search for lower electronic and magnetic states, and are extrapolated from a smearing of 0.1 eV to none. PBEsol, RPBE and optB86b-vdW gave single points on the coarse mesh, with spin only where r²SCAN has moments and with those structures stretched to each one's own lattice, and take r²SCAN's correction for the mesh.", "definitions": "A solution energy is that of putting one guest atom in the crystal, and is positive where that costs energy. The guest comes from white (β) Sn. A removed host atom goes to a reservoir at either of two limits. Each is where the host meets that pure element (hexagonal close-packed Zr; diamond) or, if that comes first, where the other element's vacancies cost nothing. Each method has its own limits, which are named as in r²SCAN. These are outer bounds, which ignore antisites, the host's other compounds and any that the guest would form. A relaxation volume is by how much the defect would swell a free crystal, from the cell's pressure. The strain energy is roughly what that swelling would take off the solution energy, and hasn't been taken off. A route's highest saddle includes the making of any vacancy, and so is its activation energy in equilibrium, along its easiest direction. Routes and sites that aren't listed aren't compared, and may be lower.", "known_errors": "These solution energies haven't been checked against measurements. Interstitials' barriers in compounds haven't been checked against measurements. In compounds, activation energies were on average 51% off the measured ones, and 9 of 10 were too high. That misses our mark for the values. In tests, a final mesh 1.6 times as dense moved 9 solution energies by 0.03 eV on average (0.9% of their size, and 0.06 eV at most). Cells of twice the size moved 15 solution energies by 0.05 eV on average (1.4% of their size, and 0.19 eV at most). VASP in our DFT code's place moved 9 solution energies by 0.01 eV on average (0.3% of their size, and 0.03 eV at most).", "doubts": ["Some of these results are doubtful; see the notes after them."], "host": {"name": "ZrC", "structure": "rock salt", "space_group": "Fm-3m (225)", "r²SCAN lattice constants, Å": [4.712, 4.712, 4.712], "r²SCAN bulk modulus, GPa": 230, "supercell": "128 sites, at least 13.33 Å from their images", "formation energy, eV per atom": {"r²SCAN": -1.06, "PBEsol": -0.93, "RPBE": -0.92, "optB86b-vdW": -0.99}, "r²SCAN mean Bader charges, e": {"Zr": 2.0, "C": -2.0}, "r²SCAN chemical potentials, in eV from the pure elements'": {"Zr-rich (where C vacancies cost nothing)": {"Zr": -0.98, "C": -1.14}, "C-rich": {"Zr": -2.13, "C": 0.0}}}, "sites": {"on the Zr site": {"solution energy, eV": {"against pure Zr": {"r²SCAN": 5.81, "PBEsol": 5.8, "RPBE": 5.71, "optB86b-vdW": 5.88}, "Zr-rich (where C vacancies cost nothing)": {"r²SCAN": 4.83, "PBEsol": 4.9, "RPBE": 4.75, "optB86b-vdW": 5.09}, "C-rich": {"r²SCAN": 3.68, "PBEsol": 3.94, "RPBE": 3.87, "optB86b-vdW": 3.9}}, "agreement": "r²SCAN, PBEsol, RPBE and optB86b-vdW put its value against pure Zr from 5.71 to 5.88 eV, a spread of 3% of r²SCAN's value.", "in r²SCAN": {"guest's nearest atoms' distances, Å": {"C": [2.39, 2.39, 2.39, 2.39, 2.39, 2.39]}, "guest's Bader charge, e": 1.62, "guest's Bader volume, Å³": 13.3, "guest's moment, μB": 0.0, "relaxation volume, Å³": 0.8, "those distances in the perfect crystal, Å": {"C": [2.36, 2.36, 2.36, 2.36, 2.36, 2.36]}, "guest's distance from the site, Å": 0.0, "largest move of a host atom, Å": 0.03, "strain energy of the fixed cell, eV": 0.0, "atoms around the guest (x y z from it, Å)": "C 0.00 0.00 2.39; C 0.00 0.00 -2.39; C -2.39 0.00 0.00; C 0.00 -2.39 0.00; C 2.39 0.00 0.00; C 0.00 2.39 0.00; Zr -2.36 -2.36 0.00; Zr -2.36 0.00 -2.36; Zr 0.00 2.36 2.36; Zr 0.00 -2.36 -2.36; Zr 2.36 0.00 2.36; Zr -2.36 0.00 2.36; Zr 2.36 2.36 0.00; Zr 0.00 2.36 -2.36; Zr -2.36 2.36 0.00; Zr 0.00 -2.36 2.36; Zr 2.36 0.00 -2.36; Zr 2.36 -2.36 0.00"}}, "on the C site": {"solution energy, eV": {"against pure C": {"r²SCAN": 5.83, "PBEsol": 5.47, "RPBE": 5.64, "optB86b-vdW": 5.64}, "Zr-rich (where C vacancies cost nothing)": {"r²SCAN": 4.69, "PBEsol": 4.5, "RPBE": 4.76, "optB86b-vdW": 4.45}, "C-rich": {"r²SCAN": 5.83, "PBEsol": 5.47, "RPBE": 5.64, "optB86b-vdW": 5.64}}, "agreement": "r²SCAN, PBEsol, RPBE and optB86b-vdW put its value against pure C from 5.47 to 5.83 eV, a spread of 6% of r²SCAN's value.", "in r²SCAN": {"guest's nearest atoms' distances, Å": {"Zr": [2.61, 2.61, 2.61, 2.61, 2.61, 2.61], "C": [3.36, 3.36, 3.36, 3.36, 3.36, 3.36, 3.36, 3.36, 3.36, 3.37, 3.37, 3.37]}, "guest's Bader charge, e": -0.81, "guest's Bader volume, Å³": 21.7, "guest's moment, μB": 0.0, "relaxation volume, Å³": 20.1, "those distances in the perfect crystal, Å": {"Zr": [2.36, 2.36, 2.36, 2.36, 2.36, 2.36]}, "guest's distance from the site, Å": 0.0, "largest move of a host atom, Å": 0.25, "strain energy of the fixed cell, eV": 0.17, "atoms around the guest (x y z from it, Å)": "Zr 0.00 2.61 0.00; Zr 0.00 0.00 -2.61; Zr 0.00 0.00 2.61; Zr 0.00 -2.61 0.00; Zr -2.61 0.00 0.00; Zr 2.61 0.00 0.00; C 2.38 2.38 0.00; C 0.00 2.38 2.38; C 0.00 -2.38 -2.38; C 2.38 0.00 2.38; C -2.38 0.00 -2.38; C -2.38 -2.38 0.00; C 0.00 -2.38 2.38; C 2.38 -2.38 0.00; C 2.38 0.00 -2.38; C -2.38 0.00 2.38; C -2.38 2.38 0.00; C 0.00 2.38 -2.38"}}, "added, as an interstitial": {"solution energy, eV": {"r²SCAN": 8.61, "PBEsol": 8.14, "RPBE": 8.3, "optB86b-vdW": 8.43}, "agreement": "r²SCAN, PBEsol, RPBE and optB86b-vdW put it from 8.14 to 8.61 eV, a spread of 5% of r²SCAN's value.", "in r²SCAN": {"form": "The guest is on a site of C, 0.07 Å from its centre. An atom of C (2.2 Å from the guest) lies off the sites, 1.52 Å from an atom of C.", "guest's nearest atoms' distances, Å": {"C": [2.23], "Zr": [2.6, 2.6, 2.64, 2.64, 2.64, 2.68]}, "guest's Bader charge, e": -0.49, "guest's Bader volume, Å³": 20.0, "guest's moment, μB": 0.0, "relaxation volume, Å³": 27.0, "atoms around the guest (x y z from it, Å)": "C 1.09 -1.61 -1.10; Zr 0.02 0.06 2.60; Zr -2.60 0.06 -0.01; Zr 2.63 0.12 -0.08; Zr 0.09 0.12 -2.63; Zr 0.04 2.64 -0.04; Zr -0.22 -2.66 0.21; C 2.16 -2.24 -0.22; C 0.22 -2.24 -2.17; C -2.36 0.06 2.35; C -2.33 0.06 -2.40; C 2.40 0.06 2.33; C 0.00 -2.33 2.41; C -2.42 -2.33 0.00; C -2.34 2.43 -0.02; C 0.02 2.43 2.35; C 0.04 2.43 -2.41; C 2.41 2.44 -0.04", "strain energy of the fixed cell, eV": 0.31}}}, "compared": {"Zr-rich (where C vacancies cost nothing)": {"lowest of these sites": {"r²SCAN": "C site", "PBEsol": "C site", "RPBE": "Zr site", "optB86b-vdW": "C site"}, "each route's highest saddle over the guest on its lowest site, or in a pair with a vacancy where that lies lower, eV": {"as an interstitial": {"r²SCAN": 7.6, "PBEsol": 7.88, "RPBE": 7.37, "optB86b-vdW": 7.93}, "by Zr vacancies": {"r²SCAN": 10.48, "PBEsol": 10.24, "RPBE": 9.12, "optB86b-vdW": 10.91}, "by C vacancies": {"r²SCAN": 3.19, "PBEsol": 3.07, "RPBE": 2.89, "optB86b-vdW": 3.17}}, "such a pair's depth under the lowest site, with its vacancy paid for and with no clusters, eV": {"on C sites": {"r²SCAN": 0.18, "PBEsol": 0.19, "RPBE": 0.16, "optB86b-vdW": 0.18}}, "lowest of these routes": {"r²SCAN": "by C vacancies", "PBEsol": "by C vacancies", "RPBE": "by C vacancies", "optB86b-vdW": "by C vacancies"}}, "C-rich": {"lowest of these sites": {"r²SCAN": "Zr site", "PBEsol": "Zr site", "RPBE": "Zr site", "optB86b-vdW": "Zr site"}, "each route's highest saddle over the guest on its lowest site, eV": {"as an interstitial": {"r²SCAN": 8.43, "PBEsol": 8.25, "RPBE": 8.09, "optB86b-vdW": 8.29}, "by Zr vacancies": {"r²SCAN": 9.02, "PBEsol": 8.68, "RPBE": 8.08, "optB86b-vdW": 8.9}, "by C vacancies": {"r²SCAN": 6.3, "PBEsol": 5.38, "RPBE": 5.36, "optB86b-vdW": 5.91}}, "lowest of these routes": {"r²SCAN": "by C vacancies", "PBEsol": "by C vacancies", "RPBE": "by C vacancies", "optB86b-vdW": "by C vacancies"}}}, "notes_on_the_results": {"doubts": ["The route by Zr vacancies has doubts, which its own record lists."]}, "run_times": ["r²SCAN relaxation of the perfect supercell, in our DFT code (128 atoms): 56 s on 16 vCPUs (AMD EPYC).", "r²SCAN single points at the full cutoff, on the fine mesh with a search for lower electronic states, and on the coarse mesh, in our DFT code (128 atoms): 667 s on 16 vCPUs (AMD EPYC).", "single points in PBEsol, RPBE, optB86b-vdW, in our DFT code (128 atoms): 83 s on 8 vCPUs (AMD EPYC).", "relaxations of a reference crystal or molecule in each functional, in our DFT code, 8 runs (2 to 8 atoms): 4 to 49 s each on 8 vCPUs (AMD EPYC).", "a search for single sites' forms with the learned potential PET-OMat-S 1.0, which only proposes structures, 2 runs (128 atoms): 90 to 101 s each on 4 vCPUs (AMD EPYC).", "r²SCAN relaxations of one site, in our DFT code, 2 runs (128 atoms): 75 to 85 s each on 8 vCPUs (AMD EPYC 9755).", "r²SCAN single points at the full cutoff, on the fine mesh with a search for lower electronic states, and on the coarse mesh, in our DFT code, 6 runs (128 to 129 atoms): 26 to 35 s each on one H100.", "single points in PBEsol, RPBE, optB86b-vdW, in our DFT code, 3 runs (128 to 129 atoms): 10 to 25 s each on one H100.", "a search for forms and paths with the learned potential PET-OMat-S 1.0, which only proposes structures, 2 runs (129 atoms): 941 to 3,410 s each on 8 vCPUs (AMD EPYC, Intel Xeon).", "a stretch of the search for the lowest path, which is many r²SCAN relaxations and elastic bands, in our DFT code, 2 runs (129 atoms): 108 to 182 s each on one H100.", "a search for forms and paths with the learned potential PET-MAD-S 1.6, which only proposes structures (129 atoms): 5,791 s on 8 vCPUs (AMD EPYC)."]}